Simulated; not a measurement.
{"formula": "Ca2Rh4GaSn3", "space_group": "P-4m2", "property": "electric field gradients and quadrupole couplings", "method": {"name": "r²SCAN", "program": "dft", "known_error": "In our tests on 74 crystals, 83 quadrupole couplings of various elements lay typically 10% from the measured ones, and within 25% four times in five, though small ones can be far off."}, "notes": ["The gradients are for atoms at rest. Vzz is the tensor's principal value of largest size. A coupling is the size of eQVzz/h, for the isotope's tabulated quadrupole moment Q (Stone, IAEA, INDC(NDS)-0833, 2021). A site's number counts its element's sites in the structure's order.", "Spin–orbit coupling is left out, which can move the gradients at and beside Sn. In our tests it moved some heavy elements' by next to nothing, and Bi's in Bi₂Se₃ by over half."], "caution": "Some of these results are doubtful; see the notes after them.", "values": {"sites": {"Ca": {"Vzz_1e21_V_per_m2": 0.63, "asymmetry": 0.08, "isotope": "43Ca", "quadrupole_coupling_size_MHz": 0.618, "highest_NQR_line_MHz": 0.132}, "Rh1": {"Vzz_1e21_V_per_m2": 2.72, "asymmetry": 0.0}, "Rh2": {"Vzz_1e21_V_per_m2": 3.17, "asymmetry": 0.0}, "Rh3": {"Vzz_1e21_V_per_m2": 2.59, "asymmetry": 0.6}, "Ga": {"Vzz_1e21_V_per_m2": -0.83, "asymmetry": 0.0, "Vzz_axis": "along c", "isotope": "69Ga", "quadrupole_coupling_size_MHz": 3.44, "highest_NQR_line_MHz": 1.72}, "Sn1": {"Vzz_1e21_V_per_m2": -6.76, "asymmetry": 0.0}, "Sn2": {"Vzz_1e21_V_per_m2": -7.03, "asymmetry": 0.04}}}, "structure": {"cell": {"a": 4.375, "c": 10.727}, "sites": [["Ca", "2g", 0, 0.5, 0.2504], ["Rh", "1a", 0, 0, 0], ["Rh", "1b", 0.5, 0.5, 0], ["Rh", "2g", 0, 0.5, 0.6274], ["Ga", "1c", 0.5, 0.5, 0.5], ["Sn", "1d", 0, 0, 0.5], ["Sn", "2g", 0, 0.5, 0.8688]], "relaxed_in": "r²SCAN", "starting_structure": "a calculated one from the Alexandria database"}, "ground_state": {"method": "r²SCAN", "program": "dft", "energy_above_hull_meV_per_atom": 27, "magnetic_order": "none"}, "notes_on_the_results": {"notes": ["By Löwdin's projections, Ga's p orbital along the axis of Vzz holds 0.79 electrons, and the two across it 0.69 each on average. These counts move charge from anions to cations, so they compare only between sites with like neighbours, and to about 0.03 electron. In our tests an imbalance of under 0.2 electron followed the gradient poorly.", "At Ca, Rh1, Rh2, Rh3, Sn1 and Sn2, a coarser mesh of k-points may change the gradient by up to a quarter, or by 0.04 × 10²¹ V/m² where it is small."]}, "run_times": {"this_property": ["r²SCAN single point with electric field gradients, 2 runs (10 atoms): 20 s (968 k-points) and 25 s (1,960 k-points) on 16 vCPUs (AMD EPYC).", "r²SCAN single point (10 atoms, 432 k-points): 43 s on 4 vCPUs (AMD EPYC).", "Together these used 15 vCPU-minutes."]}}